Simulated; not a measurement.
{"material": "amorphous SiO₂/largely crystalline HfO₂ with an oxide layer of 50% Nd and 50% U, at 3.6×10¹⁴ cations/cm²", "family": "thinner and thicker dipole layers between amorphous silica and largely crystalline hafnia", "design": {"dopant": "U", "codopant": "Nd", "share": 50, "cations": 4}, "added_cations_1e14_per_cm2": {"Nd": 1.81, "U": 1.81}, "method": "Learned potentials made this structure. NEP89 quenched the two films, and PET-MAD relaxed them, and then, with every mass set to 25 u, melted the middle of the stack at 5000 K, held it at 3200 K for 4.5 ps, cooled it to 1400 K in 9 ps and then to 100 K, and relaxed it. r²SCAN in our DFT code at 500 eV (PAW, Γ point, dipole correction) then relaxed it for up to 12 steps, towards 0.12 eV/Å. Atoms tagged 0 stayed where the potentials put them, and those tagged 2 moved as one body. The undoped stacks' and crystalline oxides' values were calculated beforehand in our DFT code, with the same PAW files. A threshold shift is the vacuum step of a blank, which is the same stack with a layer of HfO₂, less this stack's. The learned potential is poor for open 4f shells, so it melted La in place of Nd, and only the DFT relaxation tells the two apart. There Nd is trivalent, with its 4f electrons held in the core, so their levels are left out of the gap. The blank's layer has as many cations as this one. What HSE06 adds to the blank is taken from a blank with eight. No cell was tested for whether bonds still join the silica to the hafnia.", "check_against_measurements": "At this dose the method failed its check. With La, Al and Y, mean shifts from the blank were 0.165 V off, where predicting no shift gives 0.166, though the three came out in the measured order. From the stack with no layer, which wasn't the check's zero, they were 0.05 V off. The measured values were interpolated or scaled from other doses, and the other elements and quantities are unchecked at this one. No measured shift was compared for Nd. No measured shift was compared for U.", "limits": "There is no silicon channel, gate metal or fixed charge, and the layer was put at the interface by hand. The potentials have no explicit long-range electrostatics. PET-MAD's energies favour large dipoles more than r²SCAN's do, so it probably exaggerates differences between layers. The slab's free faces can set its gap. The melt's height is fixed by an assumed volume for each oxide, which the added thickness mostly repeats.", "note": "This is one small glass. Its step scatters from glass to glass by 0.6 to 1.2 V, depending on the layer, so only the mean of many is a prediction. A state's shares are as our DFT code divides it among the atoms, and another division would give other shares.", "caution": "Some of these results are doubtful; see the notes after them.", "zero_of_the_shifts": "The blank only adds HfO₂ to HfO₂, which should shift nothing, yet its vacuum step lies 0.21 ± 0.05 V from that of the stack with no layer, for an unknown cause. So the zero of these shifts is unsure by about that much, and those from the blank were mostly more negative than the measured ones.", "threshold_shift_of_all_cells_V": {"mean": -0.228, "standard_error": 0.063, "cells": 125, "mean_from_the_stack_with_no_layer": -0.016}, "r2SCAN": {"vacuum_step_hafnia_less_silica_eV": -1.095, "slab_gap_eV": 1.647, "highest_filled_state_shares": {"O": 0.96, "Si": 0.0, "Hf": 0.04, "U": 0.0, "Nd": 0.0}, "lowest_empty_state_shares": {"O": 0.08, "Si": 0.0, "Hf": 0.0, "U": 0.92, "Nd": 0.0}, "threshold_shift_V": 0.431, "largest_force_left_eV_per_angstrom": 0.103, "dopants": {"Nd": {"effective_coordination_number": 4.79, "oxygen_bond_angstrom": 2.346, "share_of_its_oxygens_on_Si": 0.25, "share_of_its_oxygens_on_Hf": 0.88}, "U": {"effective_coordination_number": 4.33, "oxygen_bond_angstrom": 2.023, "share_of_its_oxygens_on_Si": 0.2, "share_of_its_oxygens_on_Hf": 0.7}}, "Si_O_Si_bridges": 42, "oxygens_on_one_Si": 13, "O_O_bonds": 0}, "structure_from_the_learned_potentials": {"cell_angstrom": [10.5, 10.5, 28.0], "elements": "O O O O O O O O O Si O O Si Si O Si Si Si O O O O O O O Si O O O O O Si O O O O O O O O O O Si Si Si O Si O O O Si O O O Si Si O O Si Si Si O Si O Si Si O O Si O Si Si O Hf O O Hf Hf Hf O O Hf Hf O O O O Hf O O O O Hf Hf Hf Hf Hf O O O O Hf Hf O O O Hf O Hf O O O Hf Hf O O Hf O O Hf O Hf O O O Hf Hf O O O O O O Hf O O O O O O O O O O O O U O O O U O O O O Nd Nd", "tags": "0110111011010100010100100010011100100001110011011111110100010000010011112111221212211112112211111122211222221222112122222212122111112212221211111111111111111", "positions_angstrom": [[2.528, 2.356, 7.637], [2.393, 8.623, 10.9], [9.623, 0.65, 10.042], [9.384, 2.866, 5.364], [10.418, 4.706, 14.208], [8.218, 4.748, 12.22], [8.268, 9.516, 13.522], [5.701, 1.542, 8.022], [5.4, 1.549, 10.475], [1.55, 7.642, 9.874], [9.777, 0.232, 5.634], [1.334, 6.185, 10.602], [1.121, 2.605, 8.411], [7.907, 0.577, 13.476], [4.651, 5.591, 5.094], [5.046, 5.304, 8.249], [5.757, 1.38, 6.41], [9.526, 9.573, 9.677], [10.267, 6.33, 7.45], [9.936, 2.753, 11.301], [6.161, 8.542, 7.752], [0.676, 4.146, 8.254], [1.088, 0.515, 11.848], [8.3, 8.687, 6.082], [2.06, 7.514, 8.235], [2.782, 2.344, 6.018], [4.891, 5.16, 12.7], [6.246, 7.569, 5.309], [6.214, 5.723, 7.217], [8.359, 9.078, 10.656], [0.187, 8.506, 9.875], [2.305, 9.896, 11.934], [2.756, 3.814, 5.33], [6.211, 10.37, 5.935], [7.672, 2.488, 9.702], [10.495, 1.789, 7.57], [9.468, 9.701, 8.088], [2.093, 6.323, 5.925], [4.251, 1.66, 5.796], [6.072, 9.758, 11.766], [1.52, 2.235, 9.919], [6.426, 7.581, 10.313], [6.706, 8.83, 6.255], [8.045, 3.649, 5.951], [4.978, 0.024, 10.837], [1.604, 3.061, 12.566], [3.29, 5.213, 5.913], [9.806, 7.008, 12.115], [8.926, 1.52, 14.397], [4.61, 6.7, 8.971], [1.002, 2.091, 11.436], [5.537, 4.003, 9.141], [7.94, 1.196, 11.986], [9.019, 7.336, 14.678], [1.117, 7.121, 6.964], [8.707, 1.78, 10.73], [1.428, 1.684, 5.37], [7.371, 4.934, 5.122], [9.78, 4.975, 8.216], [3.563, 9.317, 18.052], [6.162, 5.963, 5.612], [6.855, 2.518, 5.974], [9.676, 9.382, 6.518], [8.59, 4.231, 7.391], [10.389, 1.69, 5.938], [5.454, 8.085, 9.128], [3.717, 4.89, 7.443], [0.492, 8.458, 6.272], [7.081, 8.517, 11.451], [9.299, 5.268, 9.722], [6.068, 2.457, 9.317], [7.663, 8.114, 14.299], [3.531, 9.062, 22.906], [10.438, 6.305, 15.479], [2.984, 8.073, 18.848], [2.614, 3.677, 15.537], [1.782, 2.661, 22.475], [1.783, 7.91, 22.473], [7.258, 2.23, 15.546], [7.034, 6.621, 22.842], [0.211, 2.934, 18.782], [3.531, 5.246, 21.375], [5.282, 7.909, 22.474], [0.558, 8.291, 15.972], [6.534, 0.957, 14.211], [2.552, 9.579, 16.809], [8.893, 10.249, 16.996], [0.036, 10.497, 21.374], [6.596, 3.794, 14.682], [5.035, 5.31, 16.969], [0.03, 3.812, 22.899], [5.281, 9.377, 21.086], [1.726, 1.615, 18.729], [7.023, 9.788, 17.345], [5.452, 1.661, 18.784], [2.37, 8.345, 15.055], [3.325, 4.473, 17.293], [1.708, 5.809, 16.972], [0.033, 6.622, 22.842], [3.534, 1.372, 22.848], [1.783, 4.126, 21.084], [6.648, 5.276, 13.391], [0.248, 9.762, 17.349], [8.784, 9.38, 21.082], [1.784, 1.399, 20.894], [8.786, 6.651, 20.888], [8.782, 2.659, 22.468], [0.033, 9.064, 22.899], [5.629, 7.132, 16.449], [7.029, 3.81, 22.895], [5.279, 1.398, 20.888], [7.033, 1.37, 22.839], [8.824, 6.891, 18.706], [1.636, 6.642, 18.809], [5.282, 6.648, 20.89], [6.731, 6.559, 14.908], [5.28, 2.66, 22.469], [8.782, 4.129, 21.08], [8.788, 1.401, 20.886], [0.032, 5.245, 21.373], [1.785, 6.648, 20.89], [7.032, 10.494, 21.373], [10.398, 5.431, 19.33], [3.532, 3.813, 22.901], [8.884, 2.967, 16.673], [7.031, 5.246, 21.373], [3.532, 10.495, 21.379], [7.273, 7.808, 17.898], [1.056, 1.163, 16.891], [5.018, 8.961, 17.465], [3.102, 5.255, 19.169], [3.593, 0.168, 19.038], [1.785, 9.374, 21.082], [8.784, 7.912, 22.47], [6.705, 0.078, 19.202], [3.532, 6.621, 22.845], [0.033, 1.371, 22.845], [5.28, 4.127, 21.079], [4.035, 7.355, 15.337], [7.033, 9.062, 22.899], [3.597, 2.639, 18.267], [0.484, 0.088, 19.195], [7.108, 7.534, 12.767], [1.612, 6.698, 14.217], [2.32, 9.451, 13.469], [9.267, 5.714, 17.115], [10.062, 5.285, 11.695], [7.039, 2.841, 18.774], [10.49, 8.019, 18.555], [6.771, 8.854, 15.489], [8.878, 3.736, 18.589], [6.094, 1.17, 16.905], [3.624, 0.267, 11.647], [4.728, 9.472, 9.601], [7.593, 5.24, 19.157], [0.465, 2.596, 15.054], [2.904, 4.904, 13.59]]}, "structure_after_r2SCAN": {"cell_angstrom": [10.5, 10.5, 28.0], "elements": "O O O O O O O O O Si O O Si Si O Si Si Si O O O O O O O Si O O O O O Si O O O O O O O O O O Si Si Si O Si O O O Si O O O Si Si O O Si Si Si O Si O Si Si O O Si O Si Si O Hf O O Hf Hf Hf O O Hf Hf O O O O Hf O O O O Hf Hf Hf Hf Hf O O O O Hf Hf O O O Hf O Hf O O O Hf Hf O O Hf O O Hf O Hf O O O Hf Hf O O O O O O Hf O O O O O O O O O O O O U O O O U O O O O Nd Nd", "tags": "0110111011010100010100100010011100100001110011011111110100010000010011112111221212211112112211111122211222221222112122222212122111112212221211111111111111111", "positions_angstrom": [[2.528, 2.356, 7.637], [2.383, 8.688, 10.875], [9.663, 0.7, 10.006], [9.384, 2.866, 5.364], [10.498, 4.985, 14.028], [8.163, 4.89, 12.207], [8.348, 9.699, 13.474], [5.701, 1.542, 8.022], [5.464, 1.603, 10.467], [1.545, 7.674, 9.875], [9.777, 0.232, 5.634], [1.345, 6.23, 10.648], [1.121, 2.605, 8.411], [8.019, 0.764, 13.432], [4.651, 5.591, 5.094], [5.046, 5.304, 8.249], [5.757, 1.38, 6.41], [9.535, 9.612, 9.673], [10.267, 6.33, 7.45], [9.931, 2.832, 11.233], [6.161, 8.542, 7.752], [0.676, 4.146, 8.254], [1.044, 0.57, 11.836], [8.3, 8.687, 6.082], [2.06, 7.514, 8.235], [2.782, 2.344, 6.018], [4.875, 5.409, 12.777], [6.246, 7.569, 5.309], [6.214, 5.723, 7.217], [8.327, 9.183, 10.627], [0.165, 8.512, 9.884], [2.309, 9.999, 11.862], [2.756, 3.814, 5.33], [6.211, 10.37, 5.935], [7.711, 2.525, 9.598], [10.495, 1.789, 7.57], [9.468, 9.701, 8.088], [2.093, 6.323, 5.925], [4.251, 1.66, 5.796], [6.015, 9.836, 11.755], [1.546, 2.275, 9.924], [6.42, 7.642, 10.328], [6.706, 8.83, 6.255], [8.045, 3.649, 5.951], [4.966, 0.092, 10.77], [1.552, 3.132, 12.557], [3.29, 5.213, 5.913], [9.756, 7.052, 12.075], [9.077, 1.736, 14.264], [4.621, 6.701, 8.984], [0.978, 2.143, 11.42], [5.543, 4.016, 9.136], [7.94, 1.301, 11.912], [9.12, 7.559, 14.636], [1.117, 7.121, 6.964], [8.723, 1.837, 10.651], [1.428, 1.684, 5.37], [7.371, 4.934, 5.122], [9.78, 4.975, 8.216], [3.665, 9.674, 17.944], [6.162, 5.963, 5.612], [6.855, 2.518, 5.974], [9.676, 9.382, 6.518], [8.59, 4.231, 7.391], [10.389, 1.69, 5.938], [5.448, 8.102, 9.126], [3.717, 4.89, 7.443], [0.492, 8.458, 6.272], [7.057, 8.628, 11.432], [9.289, 5.271, 9.722], [6.098, 2.484, 9.281], [7.745, 8.317, 14.285], [3.627, 9.416, 22.781], [10.59, 6.584, 15.382], [3.088, 8.43, 18.747], [2.615, 4.028, 15.384], [1.878, 3.015, 22.351], [1.878, 8.264, 22.348], [7.412, 2.462, 15.505], [7.129, 6.975, 22.717], [0.312, 3.308, 18.662], [3.627, 5.6, 21.25], [5.378, 8.263, 22.349], [0.649, 8.579, 15.868], [6.674, 1.182, 14.195], [2.648, 9.917, 16.698], [8.977, 10.614, 16.854], [0.131, 10.85, 21.25], [6.711, 4.023, 14.698], [5.13, 5.579, 16.929], [0.125, 4.166, 22.774], [5.376, 9.73, 20.961], [1.811, 1.966, 18.612], [7.111, 10.115, 17.276], [5.55, 2.037, 18.659], [2.503, 8.594, 15.02], [3.393, 4.8, 17.15], [1.762, 6.158, 16.867], [0.128, 6.976, 22.717], [3.629, 1.726, 22.723], [1.878, 4.479, 20.959], [6.642, 5.509, 13.419], [0.334, 10.103, 17.21], [8.88, 9.734, 20.957], [1.88, 1.753, 20.769], [8.881, 7.005, 20.763], [8.878, 3.013, 22.344], [0.129, 9.417, 22.775], [5.753, 7.416, 16.481], [7.125, 4.164, 22.77], [5.374, 1.751, 20.763], [7.129, 1.724, 22.714], [8.955, 7.276, 18.657], [1.758, 6.996, 18.7], [5.378, 7.002, 20.765], [6.831, 6.789, 14.938], [5.376, 3.014, 22.344], [8.877, 4.482, 20.956], [8.883, 1.754, 20.761], [0.127, 5.599, 21.249], [1.88, 7.001, 20.766], [7.128, 10.848, 21.248], [10.503, 5.807, 19.207], [3.628, 4.167, 22.776], [9.103, 3.292, 16.493], [7.127, 5.599, 21.249], [3.628, 10.849, 21.254], [7.384, 8.157, 17.886], [1.139, 1.506, 16.762], [5.137, 9.303, 17.416], [3.184, 5.59, 19.027], [3.685, 0.529, 18.919], [1.881, 9.728, 20.957], [8.879, 8.266, 22.345], [6.81, 0.462, 19.099], [3.628, 6.974, 22.721], [0.128, 1.725, 22.72], [5.375, 4.481, 20.954], [4.166, 7.692, 15.411], [7.128, 9.415, 22.774], [3.673, 2.988, 18.126], [0.584, 0.429, 19.056], [7.152, 7.701, 12.778], [1.762, 6.928, 14.173], [2.473, 9.634, 13.402], [9.349, 5.992, 17.047], [10.024, 5.323, 11.694], [7.178, 3.202, 18.522], [10.6, 8.379, 18.434], [6.884, 9.099, 15.461], [8.997, 4.156, 18.38], [6.156, 1.464, 16.808], [3.56, 0.42, 11.455], [4.726, 9.505, 9.562], [7.7, 5.595, 19.029], [0.532, 2.855, 14.959], [2.8, 5.074, 13.372]]}, "notes_on_the_results": {"known_limit": "Where our DFT code holds a lanthanide's 4f shell in the core, it uses pslibrary's PAW files with an added f projector. That projector was set by agreement with VASP, so a repeat in VASP isn't wholly independent. "}, "run_times": ["melt and quench of 2 cells with the learned potential PET-MAD, 64 runs (157 atoms): 1,991 to 5,179 s each on 4 vCPUs (AMD EPYC, Intel Xeon).", "r²SCAN relaxation in our DFT code, 126 runs (157 atoms): 367 to 2,082 s each on 16 vCPUs (AMD EPYC, Intel Xeon).", "HSE06 single point in our DFT code, 4 runs (157 atoms): 545 to 947 s each on 16 vCPUs (AMD EPYC)."]}